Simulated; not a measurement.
{"formula": "Ti3Ni4Bi2Sb2", "space_group": "I-42m", "property": "phonon spectrum", "method": {"name": "harmonic phonons by finite displacements in r²SCAN", "program": "The DFT code for the forces and phonopy 4.13 for the interpolation, with our own scripts for the force constants and sums", "known_error": "In our tests of r²SCAN on insulators without moments, the highest optical frequency at Γ, without any longitudinal shift, was typically 1.3% from the measured one (91 crystals) and the entropy at 298 K 1.2% (62), with nine in ten within about 6 and 4%, but one soft polar mode was 30% too low."}, "notes": ["The force constants are from frozen waves at 4 distinct wavevectors, on a superlattice that is at least 11 Å across.", "The LO–TO splitting is from Born charges and ε∞ found by perturbation theory with r²SCAN.", "The optical frequencies at Γ are without the shift of the longitudinal modes.", "The sums over the modes are given whether or not the crystal survives to each temperature, and leave out anharmonicity and thermal expansion.", "An instability between the calculated wavevectors could be missed, as could a weak one to a uniform strain.", "The Debye temperature is that of a Debye spectrum with the same mean frequency, and can lie far from the usual one, which rests on the sound waves.", "The dispersion's lines are in the reciprocal axes of the conventional cell, and run from Γ up to the wave that doubles the primitive cell. A point with * is interpolated, which is least sure for the lowest branches, and can make a real mode imaginary. At ζ = 0 the longitudinal modes have their shift for that direction.", "Wavevectors q are in the reciprocal axes of the conventional cell.", "The vibrations are calculated without spin–orbit coupling, which can shift them with such heavy atoms."], "caution": "The crystal's structure or ground state is in some doubt; see the notes after the results.", "structure": {"cell": {"a": 5.929, "c": 11.845}, "sites": [["Ti", "2a", 0, 0, 0], ["Ti", "4d", 0, 0.5, 0.25], ["Ni", "8i", 0.2351, 0.2351, 0.134], ["Bi", "4c", 0, 0.5, 0], ["Sb", "4e", 0, 0, 0.2635]], "relaxed_in": "r²SCAN", "starting_structure": "a calculated one from the Open Quantum Materials Database"}, "values": {"has_imaginary_modes": false, "highest_frequency_cm-1": 290, "optical_frequencies_at_gamma_cm-1": [83, 83, 103, 103, 112, 113, 116, 128, 128, 191, 191, 194, 195, 195, 198, 224, 225, 228, 231, 235, 235, 247, 250, 250, 250, 261, 261, 271, 274, 274], "highest_longitudinal_frequency_at_gamma_cm-1": 290, "frequencies_at_zone_boundary_cm-1": {"q = (1/2, 1/2, 0)": [53, 70, 88, 93, 99, 102, 105, 114, 114, 131, 151, 156, 171, 180, 180, 197, 201, 216, 222, 224, 225, 232, 235, 237, 239, 241, 241, 251, 257, 267, 273, 275, 276], "q = (0, 0, 1)": [58, 58, 76, 76, 89, 89, 94, 104, 112, 117, 128, 128, 176, 190, 192, 193, 193, 203, 203, 225, 233, 233, 240, 242, 253, 253, 256, 261, 262, 262, 270, 270, 283], "q = (1/2, 0, 1/2)": [60, 70, 75, 83, 86, 105, 106, 110, 114, 127, 135, 141, 183, 186, 194, 197, 198, 199, 202, 216, 228, 238, 238, 241, 241, 248, 254, 255, 257, 261, 272, 276, 284]}, "dispersion_cm-1": {"(ζ, 0, 0)": {"ζ = 0": [0, 0, 0, 83, 83, 103, 103, 112, 113, 116, 128, 128, 191, 193, 194, 195, 195, 198, 224, 225, 228, 231, 235, 236, 247, 250, 250, 258, 261, 270, 271, 274, 284], "ζ = 1/2*": [63, 66, 68, 81, 100, 101, 106, 107, 116, 124, 140, 140, 183, 183, 194, 196, 198, 200, 203, 216, 229, 237, 239, 240, 241, 251, 252, 252, 258, 264, 271, 277, 283], "ζ = 1": [58, 58, 76, 76, 89, 89, 94, 104, 112, 117, 128, 128, 176, 190, 192, 193, 193, 203, 203, 225, 233, 233, 240, 242, 253, 253, 256, 261, 262, 262, 270, 270, 283]}, "(ζ, ζ, 0)": {"ζ = 0": [0, 0, 0, 83, 83, 103, 103, 112, 113, 116, 128, 128, 191, 193, 194, 195, 195, 198, 224, 225, 228, 231, 235, 236, 247, 250, 250, 258, 261, 270, 271, 274, 284], "ζ = 1/4*": [48, 51, 74, 80, 92, 106, 110, 111, 115, 124, 131, 138, 184, 186, 191, 195, 198, 201, 222, 224, 224, 230, 236, 242, 245, 246, 247, 254, 255, 266, 274, 274, 282], "ζ = 1/2": [53, 70, 88, 93, 99, 102, 105, 114, 114, 131, 151, 156, 171, 180, 180, 197, 201, 216, 222, 224, 225, 232, 235, 237, 239, 241, 241, 251, 257, 267, 273, 275, 276]}, "(0, 0, ζ)": {"ζ = 0": [0, 0, 0, 83, 83, 103, 103, 112, 113, 116, 128, 128, 191, 191, 194, 195, 195, 198, 225, 228, 231, 233, 235, 235, 247, 250, 250, 250, 261, 261, 274, 274, 290], "ζ = 1/2*": [36, 36, 66, 81, 81, 97, 97, 104, 108, 121, 128, 128, 186, 192, 192, 196, 199, 199, 206, 222, 234, 234, 235, 244, 251, 252, 252, 256, 261, 261, 272, 272, 286], "ζ = 1": [58, 58, 76, 76, 89, 89, 94, 104, 112, 117, 128, 128, 176, 190, 192, 193, 193, 203, 203, 225, 233, 233, 240, 242, 253, 253, 256, 261, 262, 262, 270, 270, 283]}}, "density_of_states": {"bin_width_cm-1": 20, "percent_of_modes": [0, 1, 3, 4, 9, 11, 6, 2, 1, 14, 8, 12, 17, 10, 3]}, "mean_frequency_cm-1": 184, "mean_frequency_by_element_cm-1": {"Ti": 227, "Ni": 207, "Bi": 105, "Sb": 150}, "debye_temperature_of_the_mean_frequency_K": 353, "widest_gap_cm-1": 15, "branch_groups": [{"branches": 12, "range_cm-1": [0, 156], "kinetic_energy_percent": {"Bi": 44, "Sb": 35, "Ni": 15}}, {"branches": 21, "range_cm-1": [171, 290], "kinetic_energy_percent": {"Ni": 49, "Ti": 39}}], "zero_point_energy_meV_per_atom": 34.2, "vibrational_free_energy_meV_per_atom": {"50 K": 34, "100 K": 31, "200 K": 14, "298 K": -14, "600 K": -141, "1000 K": -368}, "vibrational_entropy_J_per_K_mol_atoms": {"50 K": 2.8, "100 K": 9.7, "200 K": 22.3, "298 K": 31.3, "600 K": 48.0, "1000 K": 60.6}, "isochoric_heat_capacity_J_per_K_mol_atoms": {"50 K": 5.9, "100 K": 14.4, "200 K": 21.3, "298 K": 23.2, "600 K": 24.5, "1000 K": 24.8}, "isochoric_specific_heat_at_298_K_J_per_g_K": 0.245, "mean_on_site_force_constant_N_per_m": {"Ti": 153, "Ni": 159, "Bi": 165, "Sb": 190}, "rms_displacement_along_one_axis_at_298_K_Å": {"Ti": 0.07, "Ni": 0.072, "Bi": 0.073, "Sb": 0.069}, "rms_displacement_along_one_axis_at_0_K_Å": {"Ti": 0.041, "Ni": 0.04, "Bi": 0.03, "Sb": 0.033}, "rms_displacement_by_axis_at_298_K_Å": {"Ti": {"c": 0.071, "perpendicular to c": 0.069}, "Ni": {"c": 0.072, "perpendicular to c": 0.072}, "Bi": {"c": 0.064, "perpendicular to c": 0.078}, "Sb": {"c": 0.077, "perpendicular to c": 0.065}}}, "ground_state": {"method": "r²SCAN", "program": "dft", "energy_above_hull_meV_per_atom": 0, "magnetic_order": "none"}, "notes_on_the_results": {"notes": ["The zone's boundary is listed only where a wave doubles the cell. The softest mode there has 89% of its kinetic energy on Bi, and moves the atoms mostly perpendicular to c. Bi moves furthest.", "The remaining notes are on the crystal's structure and ground state.", "Without spin–orbit coupling, a narrow gap in r²SCAN of a compound of Sb, Te, Hg or Tl can be too wide as well as too narrow."]}, "run_times": {"this_property": ["r²SCAN single point (11 atoms, 256 k-points): 41 s on 4 vCPUs (AMD EPYC).", "r²SCAN single point, 45 runs: from 24 s (11 atoms, 256 k-points) to 79 s (22 atoms, 128 k-points) on 16 vCPUs (AMD EPYC), summing to 41 min.", "r²SCAN DFPT permittivity and Born charges with their ground state (11 atoms, 147 k-points, further k-points of its own for the field's response): 29 s on 16 vCPUs (AMD EPYC).", "phonopy, phonon spectrum and thermal properties from given force constants (11 atoms): 3 s on 4 vCPUs (Intel Xeon).", "phonopy, phonon density of states from given force constants (11 atoms): 2 s on 4 vCPUs (Intel Xeon).", "phonopy, phonon dispersion from given force constants (11 atoms): 1 s on 4 vCPUs (Intel Xeon).", "Together these used 11 vCPU-hours."]}}